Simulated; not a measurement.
{"formula": "KSrCdBr5", "space_group": "C2/c", "property": "Bader charges", "method": {"name": "r²SCAN+rVV10, with Bader's analysis of the density", "program": "our DFT code", "known_error": "In our tests on over 100 crystals, our DFT code's and VASP's mean charges of an element differed by 0.01 e in the median, and by about 0.3 e at most, in perchlorates, where our DFT code's match a calculation with all the electrons."}, "notes": ["Sites are numbered by element in the order of the structure's list, and are given only where an element's atoms differ by 0.05 e or more.", "A Bader charge is not an oxidation state: in a salt it's usually smaller, and in an alloy it also counts how the atoms share the space.", "Our own script averages the atoms' charges, and gives any maximum of the density on a bond between two like atoms of a non-metal or metalloid to those atoms.", "The remaining notes are on the crystal's structure and ground state.", "The gap of a halide in r²SCAN+rVV10 is typically 25 to 35% too narrow, by our tests."], "values": {"mean_charges_e": {"K": 0.87, "Sr": 1.59, "Cd": 1.04, "Br": -0.7}, "charges_of_unlike_sites_e": {"Br1": -0.8, "Br2": -0.67, "Br3": -0.68}, "mean_basin_volumes_Å3": {"K": 23.9, "Sr": 19.6, "Cd": 21.4, "Br": 44.7}}, "structure": {"cell": {"a": 9.532, "b": 12.845, "c": 10.424, "beta": 112.5}, "sites": [["K", "4e", 0, 0.3546, 0.25], ["Sr", "4a", 0, 0, 0], ["Cd", "4e", 0, 0.6803, 0.25], ["Br", "4e", 0, 0.1048, 0.25], ["Br", "8f", 0.1399, 0.2082, 0.6283], ["Br", "8f", 0.1709, 0.4398, 0.9534]], "relaxed_in": "r²SCAN+rVV10", "starting_structure": "a calculated one from the Alexandria database"}, "ground_state": {"method": "r²SCAN+rVV10", "program": "our DFT code", "energy_above_hull_meV_per_atom": 81, "magnetic_order": "none"}, "notes_on_the_results": {"notes": ["The basins leave out 2% of the cell, where the density is under 0.001 electrons per bohr³."]}, "run_times": {"this_property": ["Our DFT code, r²SCAN+rVV10 single point with Bader charges (16 atoms, 84 k-points): 38 s on 16 vCPUs (Intel Xeon)."]}}